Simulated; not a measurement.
{"formula": "Ba4PdAu", "space_group": "P4/mmm", "property": "plasma frequency and Fermi velocity", "method": {"name": "r²SCAN", "program": "The DFT code and BoltzTraP2 26.3.1", "known_error": "In our tests on 28 metals, its plasma frequencies missed the measured ones by 13% in the median and were mostly too high, most of all in the magnets Fe and FeSn, at 1.7 and 2.6 times the measured."}, "notes": ["BoltzTraP2 interpolated the bands from 1404 irreducible k-points. The sums over the Fermi surface are at 300 K, without spin–orbit coupling. The plasma frequency is Drude's, unscreened. All electrons are taken to have one mean free path λ, which isn't calculated. Correlations that make electrons heavier are left out."], "caution": "The crystal's structure or ground state is in some doubt; see the notes after the results.", "values": {"plasma_frequency_eV": 2.72, "rms_fermi_velocity_1e5_m_per_s": 4.21, "resistivity_times_mean_free_path_1e-16_ohm_m2": 29.1, "lowest_plasma_frequency_eV": 2.67, "highest_plasma_frequency_eV": 2.81, "resistivity_times_mean_free_path_along_best_axis_1e-16_ohm_m2": 28.4, "resistivity_times_mean_free_path_along_worst_axis_1e-16_ohm_m2": 29.5}, "structure": {"cell": {"a": 5.549, "c": 7.833}, "sites": [["Ba", "4i", 0, 0.5, 0.2454], ["Pd", "1a", 0, 0, 0], ["Au", "1d", 0.5, 0.5, 0.5]], "relaxed_in": "r²SCAN", "starting_structure": "a calculated one from the Alexandria database"}, "ground_state": {"method": "r²SCAN", "program": "dft", "energy_above_hull_meV_per_atom": 31, "magnetic_order": "none"}, "notes_on_the_results": {"notes": ["The plasma frequency is 2.67 eV in the ab plane and 2.81 along c, with a root mean square of 2.72. On their own k-mesh, these sums have 0.64 states per eV and atom at the Fermi level.", "The resistivity times λ is 29.5 × 10⁻¹⁶ Ω m² in the ab plane and 28.4 along c, with a harmonic mean of 29.1.", "The remaining notes are on the crystal's structure and ground state.", "Another structure of this formula, one from Alexandria in space group C2/c, lies 7 meV per atom below the crystal."]}, "run_times": {"this_property": ["r²SCAN single point with band energies, 2 runs (6 atoms, 245 k-points): 18 s (bands at 40 k-points) and 25 s (bands at 100 k-points) on 4 vCPUs (Intel Xeon).", "r²SCAN single point with band energies, 7 runs (6 atoms, 245 k-points): from 5 s (bands at 224 k-points) to 71 s (bands at 1,404 k-points) on 16 vCPUs, summing to 2.2 min.", "BoltzTraP2, band interpolation and Boltzmann transport, 5 runs (6 atoms, 6 bands): from 2 s (40 irreducible k-points) to 13 s (1,404 irreducible k-points) on 4 vCPUs (Intel Xeon), summing to 25 s.", "Together these used 40 vCPU-minutes."]}}